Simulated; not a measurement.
{"formula": "La2Al2Si", "space_group": "Cmcm", "property": "relaxed structure and formation energy", "method": {"name": "r²SCAN", "program": "dft", "known_error": "On alloys and other crystals with few anions or none in our tests, it missed measured formation enthalpies by 0.05 eV per atom and volumes by 1.5% on average. Its competing phases and elements may have used one too. Put on one zero, their energies agreed within 0.13 meV per atom in nine of ten, but about one magnetic run in fifty ended in another state."}, "notes": ["A learned potential took the relaxation's first steps, and DFT finished it. No distortion of lower symmetry was looked for, except any that an order of spins or orbitals brings, so the crystal may be unstable against one.", "The hull is built from a list of measured and predicted phases of these elements, in the same method. Most of those were relaxed by a learned potential and then loosely by DFT, which in a few left the potential's cell as it was.", "The states at the Fermi level are averaged over about 0.1 eV.", "A label such as La1 counts that element's sites, in the structure's order.", "The formation energy is relative to double hcp La, fcc Al and diamond Si.", "Our list of phases has no other structure of this formula, so none was compared.", "r²SCAN can give a metal moments that are too large, or that the real one lacks, and can choose the wrong order."], "caution": "Some of these results are doubtful; see the notes after them.", "values": {"formation_energy_eV_per_atom": -0.662, "energy_above_hull_meV_per_atom": 3, "cohesive_energy_eV_per_atom": 4.61, "band_gap_eV": 0.0, "states_at_fermi_level_per_eV_per_atom": 0.4, "unenhanced_sommerfeld_coefficient_mJ_per_K2_per_mol_of_atoms": 0.94, "density_g_per_cm3": 4.67, "volume_Å3_per_atom": 25.58, "magnetic_order": "ferromagnetic", "kind_of_order_is_decided_in_this_method": false, "net_moment_μB_per_formula_unit": 0.55, "dimensions_of_bonding": 3, "is_polar": false, "nearest_neighbours_Å": {"Al–Si": 2.51, "Al–Al": 2.59, "La–Si": 3.21, "La–Al": 3.26}, "neighbours": {"La1": "10 Al (4 at 3.31, 2 at 3.38 and 4 at 3.39 Å) and 2 Si at 3.48 Å", "La2": "5 Si (4 at 3.21 and 1 at 3.30 Å), 2 Al at 3.26 Å and 4 La at 3.91 Å", "Al1": "2 Si at 2.51 Å, 1 Al at 2.59 Å and 6 La (2 at 3.26 and 4 at 3.31 Å)", "Al2": "3 Al (1 at 2.59 and 2 at 2.62 Å) and 6 La (2 at 3.38 and 4 at 3.39 Å)", "Si": "2 Al at 2.51 Å (111° apart) and 7 La (4 at 3.21, 1 at 3.30 and 2 at 3.48 Å)"}, "lowest_mixture_of_other_formulas": [{"formula": "La3Al2Si2", "space_group": "Immm", "share_of_atoms": 0.7, "formation_energy_eV_per_atom": -0.718, "structure_is_by_analogy": true}, {"formula": "LaAl2", "space_group": "Fd-3m", "share_of_atoms": 0.3, "formation_energy_eV_per_atom": -0.541, "structure_is_from": "the Materials Project"}], "energy_above_that_mixture_meV_per_atom": 3}, "structure": {"cell": {"a": 4.138, "b": 27.021, "c": 4.576}, "sites": [["La", "4c", 0, 0.0754, 0.25], ["La", "4c", 0, 0.7055, 0.25], ["Al", "4c", 0, 0.3805, 0.25], ["Al", "4c", 0, 0.4764, 0.25], ["Si", "4c", 0, 0.8276, 0.25]], "relaxed_in": "r²SCAN", "before_relaxation": {"source": "a calculated one, made by putting other elements into a structure from the Materials Project or the Crystallography Open Database and relaxing it with the learned potential PET-OMat", "space_group": "Cmcm", "cell": {"a": 4.122, "b": 27.001, "c": 4.567}, "sites": [["La", "4c", 0, 0.076, 0.25], ["La", "4c", 0, 0.7048, 0.25], ["Al", "4c", 0, 0.3803, 0.25], ["Al", "4c", 0, 0.4764, 0.25], ["Si", "4c", 0, 0.8267, 0.25]]}}, "notes_on_the_results": {"notes": ["The relaxed crystal is itself among the listed phases, one built by analogy with a form of La₂Al₂Ge.", "The magnetic order is undecided, since the lowest states are too close to rank with confidence."]}, "run_times": {"relaxation_and_ground_state": ["The learned potential PET-MAD, first guess at the structure, which DFT may not use (10 atoms): 17 s on 4 vCPUs (AMD EPYC).", "r²SCAN single point, 6 runs (10 atoms): from 9 s (120 k-points, light settings) to 55 s (120 k-points, spin-polarised, light settings) on 4 vCPUs, summing to 2.5 min.", "r²SCAN single point, 10 runs (spin-polarised): from 10 s (10 atoms, 200 k-points, light settings) to 30 s (20 atoms, 100 k-points, light settings) on 16 vCPUs (AMD EPYC), summing to 3.1 min.", "r²SCAN relaxation (10 atoms, 160 k-points, spin-polarised, 4 steps): 21 s on 16 vCPUs (AMD EPYC).", "r²SCAN single point with band energies (10 atoms, 432 k-points, bands at 177 k-points, spin-polarised): 38 s on 16 vCPUs (AMD EPYC).", "Together these used 77 vCPU-minutes."]}}